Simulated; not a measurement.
{"formula": "InAl3P4", "space_group": "P-43m", "property": "a dopant's or impurity's charge states, levels and formation energy", "of": {"defect": "Si on P's site"}, "series": ["Guests on P's site in InAl3P4 (P-43m)", "Si on P's site in different crystals"], "results": {"r²SCAN": {"method": {"name": "r²SCAN supercell at one k-point, searched from several starting structures in PBEsol, corrected for its size, and set against HSE06's band edges, with the energies of the states that are stable or nearly so from a larger supercell of 96 atoms", "program": "VASP 6.6.1 for the supercells and the alignment of the band edges, and our DFT code for the host's permittivities, gap in HSE06 and competing phases, with our own scripts for the search, the relaxations and the size correction", "known_error": "As it's run here, 23 levels of single acceptors were 0.20 eV from measured ones on average, or 48% of their mean depth, and mostly too deep. It gave no value for 1 more, which may be the harder ones. The tests of the method as it's run here weren't blind: the calculation, and our rules for which values count, were refined after results on those cases had been seen, though nothing was fitted to them. With earlier builds and no larger supercell, a blind test missed our pass mark on 15 acceptors, whose depths were 0.20 eV from measured ones on average (75% of the mean depth), and mostly too large. Formation energies were checked only for 8 interstitial 3d metals in Si, and were 0.43 eV (16%) from measured ones on average, and mostly too low.", "formation_energies": "They are VASP's, all lowered by 0.01 eV, which is our DFT code's difference from it on single points at a charge of −1, each with its own elements. That is because VASP's PAW files here are lighter."}, "values": {"host_band_gap_in_HSE06_eV": 2.4, "stable_charges": [1, 0, -1], "transition_levels": [{"charges": "+1/0", "above_valence_band_eV": 0.22, "below_conduction_band_eV": 2.18}, {"charges": "0/-1", "above_valence_band_eV": 0.77, "below_conduction_band_eV": 1.63}], "formation_energy_with_fermi_level_at_valence_band_top_eV": {"+3": 2.22, "+2": 2.05, "+1": 1.79, "0": 2.01, "-1": 2.78}, "formation_energy_with_fermi_level_in_mid_gap_eV": 1.58, "growth_for_these_energies": {"favours_the_defect": "most", "chemical_potentials_from_elements_at_0_K_eV": {"Si": 0.0, "P": -0.76}, "in_equilibrium_with": ["the phases into which the crystal would decompose, in its place", "elemental In", "elemental Si", "solid InP from the Materials Project"]}, "unpaired_electrons": {"+1": null, "0": 1, "-1": 0}, "capture_of_a_carrier": {"charge_before": 0, "captures": "electron", "zero_phonon_line_eV": 1.63, "relaxation_energy_eV": 0.25, "mean_phonon_energy_meV": 37, "huang_rhys_factor": 6.9, "classical_barrier_to_nonradiative_capture_eV": 1.87, "emission_peak_if_radiative_eV": 1.38, "emission_width_at_300_K_eV": 0.29}}, "bader_charges": {"method": "Bader's partition of r²SCAN's density in our DFT code, on VASP's structures and spins, in units of e. They are usually much smaller than formal charges.", "by_the_cell's_charge": {"+1": {"guest": -1.55, "atom_that_it_replaces": -1.89, "nearest_neighbours": [{"element": "In", "count": 1, "mean_charge": 0.87, "in_the_perfect_crystal": 0.95}, {"element": "Al", "count": 3, "mean_charge": 2.14, "in_the_perfect_crystal": 2.2}]}, "0": {"guest": -1.72, "atom_that_it_replaces": -1.89, "nearest_neighbours": [{"element": "In", "count": 1, "mean_charge": 0.81, "in_the_perfect_crystal": 0.95}, {"element": "Al", "count": 3, "mean_charge": 2.14, "in_the_perfect_crystal": 2.2}]}, "−1": {"guest": -1.9, "atom_that_it_replaces": -1.89, "nearest_neighbours": [{"element": "In", "count": 1, "mean_charge": 0.71, "in_the_perfect_crystal": 0.95}, {"element": "Al", "count": 3, "mean_charge": 2.13, "in_the_perfect_crystal": 2.2}]}}}, "second_code": {"method": "Our DFT code repeated the stable states in r²SCAN as single points on VASP's structures and spins, with its own PAW files and its own energies of the elements. It then searched each for a lower electronic state, with the spin free and the atoms held. The structures, the band edges, any change in a larger supercell and any hydrogen-like estimate are taken from the first calculation, so those aren't checked.", "levels_above_valence_band": {"(+1/0)": {"VASP_eV": 0.22, "dft_eV": 0.22, "difference_as_percent_of_the_gap": 0.1}, "(0/−1)": {"VASP_eV": 0.77, "dft_eV": 0.76, "difference_as_percent_of_the_gap": -0.2}}, "formation_energy_from_the_elements_in_mid_gap": {"VASP_eV": 2.34, "dft_eV": 2.33, "difference_as_percent": -0.2}, "search_by_charge": {"+1": "It found no state more than 0.05 eV lower.", "0": "It found no state more than 0.05 eV lower.", "−1": "It found no state more than 0.05 eV lower."}}, "g0w0": {"method": "Our DFT code ran G₀W₀ from r²SCAN, without spin–orbit coupling, on the host's own cell, with a k-mesh of 3×3×3, and on the defect's closed shells, with the supercell's 48 sites and one k-point. A closed shell's quasiparticle gives the level with the atoms held, and our own code corrects that for the cell's size, taking its charge as a point. VASP's energy of the relaxation that follows is added where an electron leaves, and subtracted where one arrives. A level that takes several electrons at once is the mean of its steps. These levels weren't converged in the cell's size or checked against measurements, and a d or f level can depend strongly on the functional from which G₀W₀ starts.", "host's_gap_eV": 2.68, "levels": {"(+1/0)": {"r²SCAN's_level_as_percent_of_HSE06's_gap": 9, "G₀W₀'s_level_above_its_valence_band_eV": 0.34, "as_percent_of_its_gap": 13, "steps": [{"from_charge": 1, "to_charge": 0, "G₀W₀'s_level_with_the_atoms_held_eV": 0.54, "r²SCAN's_relaxation_energy_eV": 0.24, "change_in_a_larger_supercell_eV": 0.05}]}, "(0/−1)": {"r²SCAN's_level_as_percent_of_HSE06's_gap": 32, "G₀W₀'s_level_above_its_valence_band_eV": 0.8, "as_percent_of_its_gap": 30, "steps": [{"from_charge": -1, "to_charge": 0, "G₀W₀'s_level_with_the_atoms_held_eV": 0.56, "r²SCAN's_relaxation_energy_eV": 0.23, "change_in_a_larger_supercell_eV": 0.01}]}}}}, "HSE06": {"method": {"name": "HSE06 supercell at one k-point, with the atoms relaxed from where r²SCAN left them after a search in PBEsol, and corrected for its size, with r²SCAN's changes of energy in a larger supercell of 96 atoms", "program": "Our DFT code, after the semilocal runs in VASP 6.6.1, with our own scripts for the search, the relaxations and the size correction", "known_error": "As it's run here, 22 levels of single acceptors were 0.12 eV from measured ones on average, or 29% of their mean depth. It gave no value for 2 more, which may be the harder ones. The tests of the method as it's run here weren't blind: the calculation, and our rules for which values count, were refined after results on those cases had been seen, though nothing was fitted to them."}, "values": {"host_band_gap_eV": 2.4, "stable_charges": [1, 0, -1], "transition_levels": [{"charges": "+1/0", "above_valence_band_eV": 0.2, "below_conduction_band_eV": 2.2}, {"charges": "0/-1", "above_valence_band_eV": 0.68, "below_conduction_band_eV": 1.72}], "capture_of_a_carrier": {"charge_before": 0, "captures": "electron", "zero_phonon_line_eV": 1.72, "relaxation_energy_eV": 0.32, "mean_phonon_energy_meV": 36, "huang_rhys_factor": 8.9, "classical_barrier_to_nonradiative_capture_eV": 1.53, "emission_peak_if_radiative_eV": 1.4, "emission_width_at_300_K_eV": 0.33}}}, "DD-RSH-CAM": {"method": {"name": "DD-RSH-CAM supercell at one k-point, with the atoms relaxed from where r²SCAN left them after a search in PBEsol, and corrected for its size, with r²SCAN's changes of energy in a larger supercell of 96 atoms", "program": "Our DFT code, after the semilocal runs in VASP 6.6.1, with our own scripts for the search, the relaxations and the size correction", "known_error": "As it's run here, 20 levels of single acceptors were 0.53 eV from measured ones on average, or 122% of their mean depth, and mostly too deep. We count that as a miss. It gave no value for 4 more, which may be the harder ones. The tests of the method as it's run here weren't blind: the calculation, and our rules for which values count, were refined after results on those cases had been seen, though nothing was fitted to them."}, "values": {"host_band_gap_eV": 2.55, "stable_charges": [1, 0, -1], "transition_levels": [{"charges": "+1/0", "above_valence_band_eV": 0.31, "below_conduction_band_eV": 2.24}, {"charges": "0/-1", "above_valence_band_eV": 0.8, "below_conduction_band_eV": 1.75}], "capture_of_a_carrier": {"charge_before": 0, "captures": "electron", "zero_phonon_line_eV": 1.75, "relaxation_energy_eV": 0.32, "mean_phonon_energy_meV": 36, "huang_rhys_factor": 8.7, "classical_barrier_to_nonradiative_capture_eV": 1.64, "emission_peak_if_radiative_eV": 1.44, "emission_width_at_300_K_eV": 0.32}}}}, "agreement": "The functionals r²SCAN, HSE06 and DD-RSH-CAM agree that this defect can turn positive (a donor level) or negative (an acceptor level), and that it is stable at a charge of +1, 0 and −1. A level counts here however deep it is, and needn't dope the crystal. Of the levels that can be compared, (+1/0) differs most: r²SCAN, HSE06 and DD-RSH-CAM put it 9%, 8% and 12% of the way up their gaps, and differ by 4% of the gap. These results aren't independent: the hybrids start from r²SCAN's structures and spins, or from each other's, and try no other charge, and r²SCAN takes HSE06's band edges.", "formation_energy_from_the_elements_in_mid_gap": {"about": "The guest comes from its element at 0 K, and any atom that it replaces returns to its own, so no compound limits their chemical potentials. The Fermi level is in the middle of HSE06's gap, and each method has its own lowest charge there. The elements have r²SCAN's structures and magnetic orders in each method, but for weak moments and moves worth under 0.05 eV, and any change that r²SCAN found in a larger supercell is added in each. Unless it's noted otherwise, the r²SCAN and rev-vdW-DF2 values are VASP's, shifted by our DFT code's difference from it on single points in r²SCAN. The HSE06 value comes from the same code and supercells as its levels, with no dispersion forces. The rev-vdW-DF2 value comes from single points in VASP on r²SCAN's structures and spins, at each charge within 0.5 eV of the lowest in r²SCAN. HSE06's and rev-vdW-DF2's formation energies haven't been checked against measurements.", "r²SCAN": {"program": "VASP, shifted towards our DFT code", "charge": -1, "energy_eV": 2.33}, "HSE06": {"program": "our DFT code", "charge": -1, "energy_eV": 2.29, "by_charge_with_fermi_level_at_valence_band_top_eV": {"+1": 2.61, "0": 2.81, "−1": 3.49}}, "rev-vdW-DF2": {"program": "VASP, shifted towards our DFT code", "charge": -1, "energy_eV": 2.07}, "agreement": {"on_the_sign": "they agree", "spread_eV": 0.26, "spread_as_percent_of_the_mean_size": 12}}, "explaining_quantities": {"about": "These are for the first supercell, and the charges that came out stable, except those whose energy is only an estimate. Each functional relaxes from the last one's structure, and stops once it's predicted to gain under 8 meV more (16 in r²SCAN, after its first step), so distances may be a few hundredths of an Å off its own minimum, or still the last one's. One k-point can split bonds that should be equal, by as much as 6% for a soft centre in a narrow gap, and so a splitting of that size doesn't show a real distortion. A guest's move off its site may be false too. Orbitals are Kohn–Sham ones at the supercell's one k-point, which misses the band edges, and count from that functional's own valence-band top with no correction for the cell's charge, so they aren't transition levels. The nearest atoms needn't all be bonded.", "host_band_edges_on_r²SCAN's_structure_with_the_mean_potentials_aligned": {"r²SCAN": {"valence_band_top_eV": 0.0, "conduction_band_bottom_eV": 2.06}, "HSE06": {"valence_band_top_eV": -0.28, "conduction_band_bottom_eV": 2.12}}, "host_static_permittivity_in_r²SCAN_principal_values": [10.2, 10.2, 10.2], "r²SCAN": {"moments_and_shares": "within VASP's atomic spheres", "nearest_atoms_of_the_replaced_atom_Å": {"Al": [2.38, 2.38, 2.38], "In": [2.52]}, "by_charge": {"+1": {"is_settled": false, "no_atom_moved_in_this_functional": true, "nearest_atoms_Å": {"Al": [2.43, 2.44, 2.45], "In": [2.91]}, "guest_off_its_site_Å": 0.21, "largest_move_of_a_host_atom_Å": 0.18, "the_cell's_moment_μB": 0, "highest_filled_orbital": {"eV": -0.2, "percent_on_the_guest": 20}, "lowest_empty_orbital": {"eV": 0.25, "percent_on_the_guest": 26}}, "0": {"no_atom_moved_in_this_functional": true, "nearest_atoms_Å": {"Al": [2.42, 2.42, 2.43], "In": [2.65]}, "guest_off_its_site_Å": 0.09, "largest_move_of_a_host_atom_Å": 0.1, "the_cell's_moment_μB": 1, "moment_on_the_guest_μB": 0.15, "highest_filled_orbital": {"eV": -0.09, "percent_on_the_guest": 23}, "lowest_empty_orbital": {"eV": 0.52, "percent_on_the_guest": 24}}, "-1": {"no_atom_moved_in_this_functional": true, "nearest_atoms_Å": {"Al": [2.4, 2.4, 2.4], "In": [2.5]}, "guest_off_its_site_Å": 0.03, "largest_move_of_a_host_atom_Å": 0.06, "the_cell's_moment_μB": 0, "highest_filled_orbital": {"eV": 0.23, "percent_on_the_guest": 23}, "lowest_empty_orbital": {"eV": 2.5, "percent_on_the_guest": 0}}}}, "HSE06": {"moments_and_shares": "Hirshfeld's and Voronoi's, in our DFT code", "nearest_atoms_of_the_replaced_atom_Å": {"Al": [2.38, 2.38, 2.38], "In": [2.52]}, "by_charge": {"+1": {"nearest_atoms_Å": {"Al": [2.44, 2.44, 2.45], "In": [3.14]}, "guest_off_its_site_Å": 0.29, "largest_move_of_a_host_atom_Å": 0.33, "the_cell's_moment_μB": 0, "highest_filled_orbital": {"eV": -0.22, "percent_on_the_guest": 20}, "lowest_empty_orbital": {"eV": 0.87, "percent_on_the_guest": 35}}, "0": {"nearest_atoms_Å": {"Al": [2.43, 2.43, 2.44], "In": [2.69]}, "guest_off_its_site_Å": 0.1, "largest_move_of_a_host_atom_Å": 0.1, "the_cell's_moment_μB": 1, "moment_on_the_guest_μB": 0.34, "highest_filled_orbital": {"eV": -0.1, "percent_on_the_guest": 24}, "lowest_empty_orbital": {"eV": 0.94, "percent_on_the_guest": 31}}, "-1": {"no_atom_moved_in_this_functional": true, "nearest_atoms_Å": {"Al": [2.4, 2.4, 2.4], "In": [2.49]}, "guest_off_its_site_Å": 0.03, "largest_move_of_a_host_atom_Å": 0.06, "the_cell's_moment_μB": 0, "highest_filled_orbital": {"eV": 0.21, "percent_on_the_guest": 27}, "lowest_empty_orbital": {"eV": 2.87, "percent_on_the_guest": 1}}}}, "DD-RSH-CAM": {"moments_and_shares": "Hirshfeld's and Voronoi's, in our DFT code", "nearest_atoms_of_the_replaced_atom_Å": {"Al": [2.38, 2.38, 2.38], "In": [2.52]}, "by_charge": {"+1": {"nearest_atoms_Å": {"Al": [2.44, 2.44, 2.45], "In": [3.11]}, "guest_off_its_site_Å": 0.29, "largest_move_of_a_host_atom_Å": 0.31, "the_cell's_moment_μB": 0, "highest_filled_orbital": {"eV": -0.21, "percent_on_the_guest": 20}, "lowest_empty_orbital": {"eV": 1.04, "percent_on_the_guest": 34}}, "0": {"nearest_atoms_Å": {"Al": [2.43, 2.43, 2.44], "In": [2.69]}, "guest_off_its_site_Å": 0.1, "largest_move_of_a_host_atom_Å": 0.1, "the_cell's_moment_μB": 1, "moment_on_the_guest_μB": 0.33, "highest_filled_orbital": {"eV": -0.08, "percent_on_the_guest": 25}, "lowest_empty_orbital": {"eV": 1.14, "percent_on_the_guest": 31}}, "-1": {"no_atom_moved_in_this_functional": true, "nearest_atoms_Å": {"Al": [2.4, 2.4, 2.4], "In": [2.5]}, "guest_off_its_site_Å": 0.03, "largest_move_of_a_host_atom_Å": 0.06, "the_cell's_moment_μB": 0, "highest_filled_orbital": {"eV": 0.23, "percent_on_the_guest": 27}, "lowest_empty_orbital": {"eV": 3.03, "percent_on_the_guest": 1}}}}}, "structure": {"host": {"relaxed_in": "r²SCAN", "relaxed_by": "our DFT code", "cell": {"a": 5.579}, "sites": [["In", "1a", 0, 0, 0], ["Al", "3c", 0, 0.5, 0.5], ["P", "4e", 0.261, 0.261, 0.261]], "starting_structure": "an ordered model of a disordered alloy, made by putting other elements into a structure from the Materials Project or the Crystallography Open Database and relaxing it with the learned potential PET-OMat"}, "defect_in_r²SCAN": {"supercell_vectors_Å": [[-5.579, -5.579, 5.579], [-5.579, 5.579, 5.579], [-5.579, 0.0, -11.159]], "the_16_nearest_atoms_from_the_guest_by_charge_Å": {"+1, not settled": [["Al", 1.23, -1.71, 1.22], ["Al", 1.24, 1.26, -1.68], ["Al", -1.75, 1.23, 1.19], ["In", -1.73, -1.65, -1.66], ["P", -0.14, 2.52, 2.48], ["P", 2.51, -0.11, 2.5], ["P", 2.55, 2.57, -0.16], ["P", 2.57, -0.11, -3.08], ["P", -0.15, 2.59, -3.07], ["P", -0.12, -3.07, 2.59], ["P", 2.6, -3.07, -0.14], ["P", -3.09, -0.12, 2.58], ["P", -3.1, 2.61, -0.15], ["P", -0.08, -2.98, -3.01], ["P", -3.05, -3.02, -0.06], ["P", -3.05, -0.04, -3.03]], "0": [["Al", 1.3, 1.31, -1.57], ["Al", 1.29, -1.59, 1.3], ["Al", -1.61, 1.29, 1.28], ["In", -1.56, -1.51, -1.51], ["P", -0.08, 2.61, 2.59], ["P", 2.6, -0.05, 2.61], ["P", 2.62, 2.63, -0.07], ["P", 2.63, -0.04, -2.99], ["P", -0.07, 2.65, -2.99], ["P", 2.65, -3.0, -0.05], ["P", -0.05, -3.0, 2.66], ["P", -3.01, -0.04, 2.64], ["P", -3.02, 2.66, -0.05], ["P", -0.04, -2.94, -2.94], ["P", -2.98, -2.96, -0.02], ["P", -2.98, -0.02, -2.96]], "-1": [["Al", -1.49, 1.33, 1.32], ["Al", 1.32, -1.5, 1.33], ["Al", 1.32, 1.33, -1.5], ["In", -1.44, -1.44, -1.44], ["P", 2.66, -0.03, 2.67], ["P", 2.67, 2.68, -0.04], ["P", -0.03, 2.68, 2.67], ["P", -2.96, -0.01, 2.65], ["P", 2.66, -0.01, -2.95], ["P", 2.66, -2.96, -0.01], ["P", -2.96, 2.67, -0.01], ["P", -0.01, -2.96, 2.67], ["P", -0.01, 2.68, -2.96], ["P", -2.93, -2.94, -0.04], ["P", -2.94, -0.04, -2.94], ["P", -0.04, -2.94, -2.94]]}}}, "notes": {"on all the methods": ["Charges from +3 to −1 were calculated, in a supercell of 48 atoms whose images lie 9.7 Å apart. There, at one mean-value k-point, away from Γ, VASP relaxed 70 defect structures with PBEsol, and then, with r²SCAN, the best at each charge that the defect held. A relaxation stops, often at its first step in the second functional, once it is predicted to gain under 4 meV more in the first or 8 meV in the second (16 after its first step), and that gain is counted. One that runs out of steps may have up to 50 meV left. The size correction (after Kumagai and Oba) uses a static permittivity of 10.2. Of the structures in PBEsol, 36 began from random distortions, at charges of +3, +2, +1, 0 and −1. Where PBEsol left other forms near the best there, the lowest few were relaxed in r²SCAN too. Last, eight in PBEsol began from the best structure of a nearby charge. That stage found no clearly lower state that is counted.", "Only the nearest neighbours are listed, so longer bonds may be left out.", "Every value leaves out spin–orbit coupling, which in r²SCAN narrows the host's gap by 0.04 eV (2%).", "The host was relaxed with its symmetry kept. On a coarser k-mesh that both codes took, VASP's gap with the supercell's PAW files differs from our DFT code's in HSE06 by +0.001 eV (+0.1%), and in DD-RSH-CAM by +0.004 eV (+0.1%).", "DD-RSH-CAM's share of exact exchange comes from the electronic permittivity in r²SCAN, and wasn't made self-consistent. Fitted to the screening in the random-phase approximation on r²SCAN's bands, its inverse range is 1.23 Å⁻¹.", "The search can still miss a lower structure. In 91 settled defects of a random sample, twelve further random starting structures at each charge that they held lowered the least energy at some Fermi level by over 0.1 eV in 11, in r²SCAN's first supercell. The median of those falls was 0.4 eV (17% of the gap), and the largest 1.9 eV. Counting unstable charges too, 27 of 424 states fell by over 0.1 eV. This record's values include no such further random structures.", "To scale any error here, 0.1 eV is 4.2% of this crystal's gap in HSE06. The tests and other runs of ours that the methods' notes cite mostly used earlier builds of the programs."], "on r²SCAN": ["Aligned by the mean electrostatic potential, HSE06's valence-band top lies 0.28 eV below r²SCAN's, and its conduction-band bottom 0.06 eV above r²SCAN's, whose gap is 2.06 eV with the supercell's settings. Unless it is said below, a deep level stays put while those edges move, so its depth changes by that edge's shift.", "With r²SCAN, VASP also relaxed the states that are stable or nearly so in a larger supercell, of 96 atoms whose images lie 13.7 Å apart, and corrected them likewise. That changed their energies by −0.06 eV at +1, −0.01 eV at 0, −0.02 eV at 0 with the hole trapped and 0.00 eV at −1. One more state was run in that cell, but at a charge of +2, a carrier that was held in the first cell didn't stay localised there by our test, which can be too strict, so its energy is less sure. The results include those changes, while the structures and the relaxation that follows a capture are the first cell's. Any other charge takes the change of the nearest one that was repeated without a trapped carrier. Counting from the valence-band top, the first cell alone gave (+1/0) at 0.17 eV; (0/−1) at 0.76 eV.", "At a charge of −1, it has 3 Al at 2.40 Å and 1 In at 2.50 Å, where P had 3 Al at 2.38 Å and 1 In at 2.52 Å. At a charge of 0, with one unpaired electron and 52% of the atoms' spin on one Si and one In, it has 3 Al at 2.43 Å and 1 In at 2.65 Å, where P had 3 Al at 2.38 Å and 1 In at 2.52 Å. At a charge of +1, it has 3 Al at 2.44 Å and 1 In at 2.91 Å, where P had 3 Al at 2.38 Å and 1 In at 2.52 Å.", "At a charge of +3 it or the atoms near it can rearrange, but the best such structure that was found misses being stable by 0.42 eV where it comes nearest: it has 2 P at 2.47 to 2.52 Å and 3 Al at 2.49 to 2.85 Å, where P had 3 Al at 2.38 Å and 1 In at 2.52 Å (of which 1 In is now 4.07 Å away), and lies 1.2 Å off the site.", "These energies put the crystal 12 meV per atom above its competing phases of other formulas, which is within the functional's error, so it is taken as level with them, which narrows the chemical potentials' range or fixes them.", "At a charge of 0 the defect can capture an electron from the conduction-band bottom, which frees 1.63 eV. The atoms then move, by 1.6 amu^½ Å in mass-weighted distance, and give 0.25 eV to phonons, so the emission peaks at 1.38 eV. Of that relaxation, 0.05 eV is the correction for the cell's size, mostly for the ions' polarisation beyond it. The motion and its forces are only those within the cell. By the forces that set off that motion, the phonons' mean energy is 37 meV, and so the Huang–Rhys factor is 6.9. That makes the band 0.23 eV wide at half its height in the cold, and 0.29 eV at 300 K. The two states' parabolas cross 1.9 eV up, which is the classical barrier to capture without light. Any error in HSE06's gap passes into these energies. Stiff modes rule the phonons' mean energy, so the Huang–Rhys factor is a lower bound. In our tests of an earlier version of this method in GaN, emission peaks were 0.15 to 0.9 eV too low, or 4 to 26% of its gap.", "The spin isn't settled, since in the first supercell, with two unpaired electrons the charge of +1 lies only about 0.02 eV higher than with none.", "At a charge of +2, where it isn't stable, the last carriers may be the band's own, which only so small a cell holds near the defect. The level (+1/0) lies inside r²SCAN's own valence band, and would leave the gap if it moved with that edge to HSE06's. HSE06 often makes so wide a gap too narrow, by a few tenths of an eV or, in the widest, by over 2 eV, so levels may lie further from one edge or both than is given, and one just inside the true gap may be missed. The edges' error also passes into the formation energies of charged states, and of those with a shallow or localised carrier.", "The chemical potentials rest on energies at 0 K in r²SCAN, by our DFT code, of the elements, the host and any competing phases, each relaxed within its symmetry and searched for lower magnetic states in small cells. Those phases were picked from lists of known and predicted crystals by earlier calculations and learned potentials' estimates, so one may have been missed. Unmeasured cells that seem to be only the host with a little of the guest weren't counted."], "on HSE06": ["Our DFT code then relaxed the perfect cell and eight of the defect's structures in HSE06, on the same lattice. The perfect cell's atoms moved by up to 0.01 Å, which gained 0.00 eV, and the defect's structures were given the same moves beforehand. The valence-band top and the gap of 2.40 eV are HSE06's by our DFT code for the crystal's own cell, whose atoms were relaxed likewise, but on a k-mesh and with its symmetry kept. That hardly changed the gap.", "At each structure's end our DFT code searched for a lower electronic state, with the net spin free. The atoms were held in that search, so it can miss a state that is lower only once they have moved. For the states that count it found none more than 0.03 eV lower.", "With r²SCAN, VASP also relaxed the states that are stable or nearly so in a larger supercell, of 96 atoms whose images lie 13.7 Å apart, and corrected them likewise. That changed their energies by −0.06 eV at +1, −0.01 eV at 0 and 0.00 eV at −1. One more state was run in that cell, but at a charge of +2, a carrier that was held in the first cell didn't stay localised there by our test, which can be too strict, so its energy is less sure. HSE06 wasn't run in that cell, and its energies at those charges are given the same changes. Any other charge takes the change of the nearest one that was repeated without a trapped carrier. Where its own hole is spread and not trapped, that state takes the change of the one without it.", "As the Fermi level rises through the gap, the defect's charge goes from +1 to 0, then −1. (+1/0) lies 0.20 eV above the valence-band top and 2.20 eV below the conduction-band bottom. (0/−1) lies 0.68 eV above the valence-band top and 1.72 eV below the conduction-band bottom.", "Counting from the valence-band top, the study from r²SCAN's energies, in the same gap, has (+1/0) at 0.22 eV; (0/−1) at 0.77 eV.", "At a charge of −1, it has 3 Al at 2.40 Å and 1 In at 2.49 Å, where P had 3 Al at 2.38 Å and 1 In at 2.52 Å. At a charge of 0, with one unpaired electron and 53% of the atoms' spin on one Si and one In, it has 3 Al at 2.43 Å and 1 In at 2.69 Å, where P had 3 Al at 2.38 Å and 1 In at 2.52 Å. At a charge of +1, it has 3 Al at 2.45 Å and 1 In at 3.14 Å, where P had 3 Al at 2.38 Å and 1 In at 2.52 Å, and lies 0.3 Å off the site.", "At a charge of +3 it can rearrange, but the best such structure that was found misses being stable by 0.34 eV where it comes nearest: it has 2 P at 2.46 to 2.51 Å and 3 Al at 2.50 to 2.86 Å, where P had 3 Al at 2.38 Å and 1 In at 2.52 Å (of which 1 In is now 4.12 Å away), and lies 1.3 Å off the site.", "The defect's own relaxation in HSE06 gained 0.01 eV at +3, 0.03 eV at +2, 0.05 eV at +1, 0.01 eV at 0 and 0.00 eV at −1.", "At a charge of 0 the defect can capture an electron from the conduction-band bottom, which frees 1.72 eV. The atoms then move, by 1.9 amu^½ Å in mass-weighted distance, and give 0.32 eV to phonons, so the emission peaks at 1.40 eV. Of that relaxation, 0.06 eV is the correction for the cell's size, mostly for the ions' polarisation beyond it. The motion and its forces are only those within the cell. By the forces that set off that motion, the phonons' mean energy is 36 meV, and so the Huang–Rhys factor is 8.9. That makes the band 0.25 eV wide at half its height in the cold, and 0.33 eV at 300 K. The two states' parabolas cross 1.5 eV up, which is the classical barrier to capture without light. Any error in HSE06's gap passes into these energies. Stiff modes rule the phonons' mean energy, so the Huang–Rhys factor is a lower bound. This hybrid's light, as it's calculated here, wasn't checked against measurement.", "HSE06 often makes so wide a gap too narrow, by a few tenths of an eV or, in the widest, by over 2 eV, so levels may lie further from one edge or both than is given, and one just inside the true gap may be missed."], "on DD-RSH-CAM": ["Our DFT code then relaxed the perfect cell and eight of the defect's structures in DD-RSH-CAM, on the same lattice. The perfect cell's atoms hardly moved. The valence-band top and the gap of 2.55 eV are DD-RSH-CAM's by our DFT code for the crystal's own cell, whose atoms were relaxed likewise, but on a k-mesh and with its symmetry kept. That hardly changed the gap. DD-RSH-CAM's share of exact exchange falls from 100% at short range to 13% at long range, which is the inverse of the crystal's electronic permittivity, and is half way between at 0.4 Å.", "At each structure's end our DFT code searched for a lower electronic state, with the net spin free. The atoms were held in that search, so it can miss a state that is lower only once they have moved. For the states that count it found none more than 0.03 eV lower.", "With r²SCAN, VASP also relaxed the states that are stable or nearly so in a larger supercell, of 96 atoms whose images lie 13.7 Å apart, and corrected them likewise. That changed their energies by −0.06 eV at +1, −0.01 eV at 0 and 0.00 eV at −1. One more state was run in that cell, but at a charge of +2, a carrier that was held in the first cell didn't stay localised there by our test, which can be too strict, so its energy is less sure. DD-RSH-CAM wasn't run in that cell, and its energies at those charges are given the same changes. Any other charge takes the change of the nearest one that was repeated without a trapped carrier. Where its own hole is spread and not trapped, that state takes the change of the one without it.", "As the Fermi level rises through the gap, the defect's charge goes from +1 to 0, then −1. (+1/0) lies 0.31 eV above the valence-band top and 2.24 eV below the conduction-band bottom. (0/−1) lies 0.80 eV above the valence-band top and 1.75 eV below the conduction-band bottom.", "Counting from the valence-band top, the study from r²SCAN's energies, in HSE06's gap of 2.4 eV, has (+1/0) at 0.22 eV; (0/−1) at 0.77 eV. That puts (+1/0) 2.18 eV and (0/−1) 1.63 eV below HSE06's conduction-band bottom.", "At a charge of −1, it has 3 Al at 2.40 Å and 1 In at 2.50 Å, where P had 3 Al at 2.38 Å and 1 In at 2.52 Å. At a charge of 0, with one unpaired electron and 53% of the atoms' spin on one Si and one In, it has 3 Al at 2.43 Å and 1 In at 2.69 Å, where P had 3 Al at 2.38 Å and 1 In at 2.52 Å. At a charge of +1, it has 3 Al at 2.45 Å and 1 In at 3.11 Å, where P had 3 Al at 2.38 Å and 1 In at 2.52 Å, and lies 0.3 Å off the site.", "At a charge of +3 it can rearrange, but the best such structure that was found misses being stable by 0.14 eV where it comes nearest: it has 2 P at 2.45 to 2.51 Å and 3 Al at 2.50 to 2.86 Å, where P had 3 Al at 2.38 Å and 1 In at 2.52 Å (of which 1 In is now 4.09 Å away), and lies 1.3 Å off the site.", "The defect's own relaxation in DD-RSH-CAM gained 0.01 eV at +3, 0.02 eV at +2, 0.04 eV at +1, 0.01 eV at 0 and 0.00 eV at −1.", "At a charge of 0 the defect can capture an electron from the conduction-band bottom, which frees 1.75 eV. The atoms then move, by 1.9 amu^½ Å in mass-weighted distance, and give 0.32 eV to phonons, so the emission peaks at 1.44 eV. Of that relaxation, 0.06 eV is the correction for the cell's size, mostly for the ions' polarisation beyond it. The motion and its forces are only those within the cell. By the forces that set off that motion, the phonons' mean energy is 36 meV, and so the Huang–Rhys factor is 8.7. That makes the band 0.25 eV wide at half its height in the cold, and 0.32 eV at 300 K. The two states' parabolas cross 1.6 eV up, which is the classical barrier to capture without light. Any error in DD-RSH-CAM's gap passes into these energies. Stiff modes rule the phonons' mean energy, so the Huang–Rhys factor is a lower bound. This hybrid's light, as it's calculated here, wasn't checked against measurement."]}, "run_times": ["HSE06 single point, with a search for lower states, in our DFT code, 2 runs (48 atoms): 35 to 54 s each on 8 vCPUs (AMD EPYC).", "HSE06 relaxation, with a search for lower states, in our DFT code, 9 runs (48 atoms): 34 to 410 s each on 8 vCPUs (AMD EPYC, Intel Xeon).", "HSE06 band edges of the host in our DFT code, 2 runs (8 atoms): 5 to 9 s each on 16 vCPUs (AMD EPYC).", "HSE06 relaxation of the host's own cell in our DFT code (8 atoms): 13 s on 8 vCPUs (AMD EPYC).", "DD-RSH-CAM single point, with a search for lower states, in our DFT code, 2 runs (48 atoms): 67 to 83 s each on 8 vCPUs (AMD EPYC, Intel Xeon).", "DD-RSH-CAM relaxation, with a search for lower states, in our DFT code, 9 runs (48 atoms): 33 to 628 s each on 8 vCPUs (AMD EPYC, Intel Xeon).", "DD-RSH-CAM band edges of the host in our DFT code, 2 runs (8 atoms): 6 to 10 s each on 16 vCPUs (AMD EPYC).", "DD-RSH-CAM relaxation of the host's own cell in our DFT code (8 atoms): 36 s on 8 vCPUs (Intel Xeon).", "HSE06 single point of a reference in our DFT code, 2 runs (2 to 4 atoms): 7 to 9 s each on 8 vCPUs (AMD EPYC).", "r²SCAN single point, with a search for lower states, in our DFT code, 4 runs (48 atoms): 22 to 159 s each on 8 vCPUs (AMD EPYC, Intel Xeon).", "r²SCAN single point of a reference in our DFT code, 2 runs (2 to 4 atoms): 2 to 3 s each on 8 vCPUs (AMD EPYC).", "G₀W₀ of the host in our DFT code (8 atoms): 8 s on 16 vCPUs (Intel Xeon).", "G₀W₀ of a doped supercell in our DFT code, 2 runs (48 atoms): 32 to 38 s each on 16 vCPUs (AMD EPYC)."]}